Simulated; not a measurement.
{"formula": "RbNaZn2Sb2", "space_group": "P-3m1", "property": "orbital make-up of the electronic states", "method": {"name": "r²SCAN+rVV10, with Löwdin's projections of the states", "program": "our DFT code", "known_error": "In our tests on 61 crystals, our DFT code and VASP agreed within 0.05 eV on a centre and 1 point on a share nine times in ten, but another choice of orbitals often changes a share by 10 to 60% of itself, and typically moves a centre by 0.1 eV, or by 0.3 for an early metal's d and 0.7 for a metal's p."}, "notes": ["Our DFT code projects the states on free atoms' orbitals, made orthogonal by Löwdin's method, and our own script averages over energy, so counts and shares are approximate.", "A shell's centre is the mean energy of the middle 80% of its filled states, over all its element's atoms, and its marks are the means around their 10% and 90% points. Its count includes its share of the bonds, so a formally empty shell has one too.", "In our tests against measurement (in arXiv:1505.05245 and arXiv:2007.11150), r²SCAN put the d states of Zn and Cd 1.6 to 3.2 eV too high.", "Energies are from the valence-band top, and states are counted down to −17 eV. A shell may have gaps between its marks, so its centre is a mean and needn't be a level. Weight in a distant band can pull a mark far out, and the centre too.", "The shares of the highest filled and the lowest empty state are means over any states that are degenerate with them. Those within 0.3 eV can differ, since a flatter band nearby can outweigh that state.", "These states are calculated without spin–orbit coupling, which would split Rb 4p and Sb 5p.", "The remaining notes are on the crystal's structure and ground state.", "Without spin–orbit coupling, a narrow gap in r²SCAN+rVV10 of a compound of Sb, Te, Hg or Tl can be too wide as well as too narrow.", "With spin–orbit coupling a gap in r²SCAN+rVV10 is usually too narrow, so it needn't be nearer the real one than the gap without."], "caution": "Some of these results are doubtful; see the notes after them.", "structure": {"cell": {"a": 4.496, "c": 9.842}, "sites": [["Rb", "1a", 0, 0, 0], ["Na", "1b", 0, 0, 0.5], ["Zn", "2d", "1/3", "2/3", 0.2972], ["Sb", "2d", "1/3", "2/3", 0.7224]], "relaxed_in": "r²SCAN+rVV10", "starting_structure": "a calculated one from the Alexandria database"}, "values": {"filled_shells": {"Rb 4p": {"electrons_per_atom": 6.0, "centre_eV": -11.96, "lower_mark_eV": -12.1, "upper_mark_eV": -11.9}, "Zn 3d": {"electrons_per_atom": 10.0, "centre_eV": -7.38, "lower_mark_eV": -7.5, "upper_mark_eV": -7.1}, "Sb 5s": {"electrons_per_atom": 1.8, "centre_eV": -9.13, "lower_mark_eV": -9.9, "upper_mark_eV": -5.2}, "Sb 5p": {"electrons_per_atom": 4.6, "centre_eV": -2.05, "lower_mark_eV": -4.9, "upper_mark_eV": -0.7}}, "shares_within_0.3_eV_of_the_valence_band_top_percent": {"Sb 5p": 88, "Zn 3d": 3, "the rest": 9}, "shares_within_0.3_eV_of_the_conduction_band_bottom_percent": {"Sb 5s": 27, "Sb 5p": 7, "the rest": 66}, "shares_of_the_highest_filled_state_percent": {"Sb 5p": 89, "Zn 3d": 3, "the rest": 8}, "shares_of_the_lowest_empty_state_percent": {"Sb 5s": 34, "the rest": 66}}, "ground_state": {"method": "r²SCAN+rVV10", "program": "our DFT code", "energy_above_hull_meV_per_atom": 3, "magnetic_order": "none"}, "notes_on_the_results": {"notes": ["The highest energy at which Rb 4p holds most of the states is −11.82 eV, and the next band begins 1.45 eV above that.", "The rest of the states lies in shells that aren't named, such as most elements' outer s, or in no orbital, as between the atoms. At the conduction-band bottom it is so large that the named shells are a poor description. Most metals' empty p shells aren't projected on, so their neighbours' counts and shares take in part of that weight."]}, "run_times": {"this_property": ["Our DFT code, r²SCAN+rVV10 single point with density of states (6 atoms, 147 k-points, 1,176-point k-mesh for the density of states): 7 s on 16 vCPUs (Intel Xeon)."]}}